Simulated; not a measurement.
{"formula": "HgSnPo", "space_group": "P4/nmm", "property": "band gap", "method": {"name": "HSE06, without phonons or spin–orbit coupling, but for the values that name the coupling", "program": "dft", "known_error": "In our tests HSE06 closed several narrow gaps, of up to 0.3 eV, and an optical one of 0.75 eV. A zero can also be false where the real crystal has a lower symmetry."}, "notes": ["The calculation keeps the crystal's symmetry, so it could miss a gap that needs orbitals or charges to order, or atoms to pair.", "The remaining notes are on the crystal's structure and ground state.", "Nearly all the compounds of Po from which the hull is built are copies of like elements' compounds, so a missing competing phase is likelier than usual."], "structure": {"origin_choice": 2, "cell": {"a": 4.586, "c": 8.896}, "sites": [["Hg", "2a", 0.75, 0.25, 0], ["Sn", "2c", 0.25, 0.25, 0.3232], ["Po", "2c", 0.25, 0.25, 0.6632]], "relaxed_in": "r²SCAN+rVV10", "starting_structure": "a guess, made by putting other elements into another crystal's structure, with its cell estimated from like compounds, by learned potentials and a fit to DFT's volumes"}, "values": {"band_gap_eV": 0.0, "band_gap_with_spin_orbit_eV": 0.0}, "ground_state": {"method": "r²SCAN+rVV10", "program": "dft", "energy_above_hull_meV_per_atom": 40, "band_gap_eV": 0.0, "band_gap_with_spin_orbit_eV": 0.0, "magnetic_order": "none"}, "notes_on_the_results": {"notes": ["When HSE06 is made self-consistent with spin–orbit coupling, there is still no gap.", "The remaining notes are on the crystal's structure and ground state.", "The crystal's relaxation began in space group C2/m with 6 atoms in the primitive cell, and ended within 0.03 Å of the higher symmetry of space group P4/nmm.", "Spin–orbit coupling takes the ground state's density of states at the Fermi level from 0.10 to 0.13 per eV per atom."]}, "run_times": {"this_property": ["HSE06 single point with band energies (6 atoms, 72 k-points, bands at 10 k-points): 41 s on 16 vCPUs (Intel Xeon).", "r²SCAN+SOC single point with band energies (6 atoms, 147 k-points, with a search for the band edges over many further k-points): 6.7 min on 16 vCPUs (Intel Xeon).", "HSE06+SOC single point with band energies (6 atoms, 72 k-points, bands at 1 k-point): 3.4 min on 32 vCPUs (Intel Xeon).", "r²SCAN single point, 2 runs (6 atoms): 11 s (50 k-points) and 84 s (486 k-points) on 4 vCPUs (Intel Xeon).", "r²SCAN single point with band energies, 2 runs (6 atoms, 216 k-points): 31 s (bands at 320 k-points) and 50 s (bands at 1,041 k-points) on 16 vCPUs (Intel Xeon).", "r²SCAN single point with band energies (6 atoms, 216 k-points, bands at 10 k-points): 31 s on 4 vCPUs (Intel Xeon).", "Together these used 4.3 vCPU-hours."]}}